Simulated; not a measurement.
{"material": "amorphous Mg₀.₆Si₀.₄O₁.₀₂N₀.₂₅ on GaN", "family": "amorphous insulators on GaN and silicon carbide", "design": {"channel": "GaN", "host": "Mg", "guest": "Si", "share": 0.4, "nitrogen": 0.2}, "what": "band alignment of amorphous Mg₀.₆Si₀.₄O₁.₀₂N₀.₂₅ on GaN(0001)", "method": "The line-up is the mean of 10 stacks in r²SCAN, and the insulator's edges are the median of 6 vibrating cells in dielectric-dependent PBE0. All were quenched with the learned potential PET-MAD. The channel's edges are HSE06's, with spin–orbit coupling. The code is our DFT code, but for the channel's lattice and spin–orbit shift and the permittivity, which are VASP's. The interfaces are abrupt, with no interlayer. A stack has a gap if r²SCAN gives it over 0.3 eV at its one k-point. The others are averaged in, and the barriers are unsound if they are the majority. The optical permittivity is from r²SCAN in VASP.", "check_against_measurements": {"summary": "Barriers for holes were compared with 18 photoemission values from three groups, mostly of simple oxides on GaN. A change of insulator within one group's values was 0.63 eV off, against 1.03 eV for predicting no change, but among the metal oxides alone it was hardly better than predicting no change. Barriers for electrons failed the same check (1.6 eV off, no better than no change), and oxynitrides, the interface's own dipole and the other properties are unchecked.", "properties": {"barrier for holes": {"bar": "missed, with an error in a change of 0.63 eV, where 0.5 was allowed and predicting no change gives 1.03", "least_change_taken_as_resolved": "0.65 eV"}}, "failed": {"barrier for electrons": "an error in a change of 1.63 eV, against a bar of 0.50 and 1.60 for predicting no change"}}, "known_limit": "Against 12 measured cases on GaN and SiC, ten of this method's conduction edges were within about 0.8 eV, as often high as low. MgO's was about 3 eV too low, and that of an oxide of Al and Ti 1.5 eV too high. So a change in the barrier for electrons between insulators was no better than predicting none.", "caveats": ["By our own rule, a cell is partly crystallised if its cations' strongest Bragg peak is over half a perfect crystal's. Glassy ones have 0.15 to 0.4 of it, and some lie between.", "The hybrid's gaps of these glasses can miss those of real films by about 2 eV either way. Silica's is 9.9 eV against a measured 8.9 (Afanas'ev and Stesmans, 2000), and MgO's barriers on GaN are 2.3 eV for holes and 0.1 for electrons, against a measured 1.2 and 2.8 (Supardan and colleagues, 2019)."], "why_null": "On GaN, this method put the conduction edge about 3 eV too low for MgO, and 1.5 eV too high for an oxide of Al and Ti, so it gives no barrier for electrons for insulators like those.", "against_photoemission": "This very pair wasn't compared. In the check's MgO on GaN, the insulator's conduction edge over the channel's valence edge is 2.91 eV below one group's measured value, and the barrier for holes is 1.12 eV above one group's measured value. Nitrogen moves the valence edge, and this design may miss by another amount.", "percent_of_stacks_with_a_gap": 90.0, "channel_gap_ev": 3.154, "values": {"electron_barrier_ev": null, "hole_barrier_ev": 0.262, "insulator_gap_ev": 5.771, "density_g_cm3": 2.769, "optical_permittivity": 2.806}, "standard_errors_of_sampling": {"electron_barrier_ev": null, "hole_barrier_ev": 0.171, "insulator_gap_ev": 0.114, "density_g_cm3": 0.019, "optical_permittivity": 0.011}, "partly_crystallised_but_counted_with_the_rest": {"stacks": "0 of 10", "cells_of_the_glass": "0 of 6"}, "definitions": "The barrier for holes is the channel's valence edge less the insulator's, and that for electrons is the insulator's conduction edge less the channel's. By our own rule, the glass's valence edge passes over one filled level for every 20 anions, which in oxides usually puts it 0.2 to 0.7 eV under the highest, and with nitrogen can put it further. Its conduction edge passes over up to as many empty levels that are spread over fewer than ten atoms.", "run_times": ["r²SCAN and HSE06 on the channel's crystal in our DFT code (4 atoms): 11 s on 16 vCPUs (Intel Xeon).", "melt, quench and vibrations of the glass with PET-MAD, 6 runs (125 atoms): 2,626 to 3,524 s each on 4 vCPUs (AMD EPYC).", "r²SCAN relaxation of the glass in our DFT code, 6 runs (125 atoms): 134 to 455 s each on 16 vCPUs (AMD EPYC, Intel Xeon).", "levels of the glass in our DFT code, once with HSE06 and twice with dielectric-dependent PBE0, 6 runs (125 atoms): 234 to 472 s each on 16 vCPUs (AMD EPYC, Intel Xeon).", "melt and quench of the insulator on the channel with PET-MAD, 10 runs (312 atoms): 884 to 1,759 s each on 16 vCPUs (AMD EPYC, Intel Xeon).", "r²SCAN relaxation of the stack in our DFT code, 10 runs (402 atoms): 502 to 1,183 s each on 16 vCPUs (AMD EPYC, Intel Xeon)."]}